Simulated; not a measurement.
{"formula": "Cu2MnSiSe4", "space_group": "I-42m", "property": "effective masses", "method": {"name": "r²SCAN without spin–orbit coupling or phonons, as the bare bands' conductivity masses, averaged over each edge's carriers at 300 K", "program": "The DFT code and BoltzTraP2 26.3.1", "known_error": "We have no test on magnets, whose masses depend strongly on the functional."}, "notes": ["A carrier's mass is the harmonic mean over directions.", "The distance to the next band is the least at one k-point, among the states within 0.1 eV of the edge.", "The masses are averaged over magnetic domains.", "The moments are held in their order, which a real crystal may have lost at 300 K. Another order, even of nearly the same energy, can halve or double a heavy mass.", "The remaining notes are on the crystal's structure and ground state.", "r²SCAN can choose the wrong magnetic order, or give one to a crystal that really has none."], "caution": "Some of these results are doubtful; see the notes after them.", "values": {"electron_mass_mₑ": 0.4, "electron_masses_by_direction_mₑ": {"in the ab plane": 0.37, "along c": 0.48}, "electron_density_of_states_mass_mₑ": 0.35, "effective_density_of_conduction_states_at_300_K_per_cm3": 5.2e+18, "distance_to_the_next_conduction_band_of_its_spin_eV": 0.64, "hole_mass_mₑ": 1.4, "hole_masses_by_direction_mₑ": {"in the ab plane": 1.4, "along c": 1.5}, "hole_density_of_states_mass_mₑ": 2.6, "effective_density_of_valence_states_at_300_K_per_cm3": 1e+20, "distance_to_the_next_valence_band_of_its_spin_eV": 0.01}, "structure": {"cell": {"a": 5.64, "c": 10.888}, "sites": [["Cu", "4d", 0, 0.5, 0.25], ["Mn", "2a", 0, 0, 0], ["Si", "2b", 0, 0, 0.5], ["Se", "8i", 0.231, 0.231, 0.373]], "relaxed_in": "r²SCAN", "starting_structure": "a calculated one from the Alexandria database"}, "ground_state": {"method": "r²SCAN", "program": "dft", "energy_above_hull_meV_per_atom": 2, "magnetic_order": "antiferromagnetic"}, "notes_on_the_results": {"notes": ["The gap of these bands, 1.16 eV, is well under HSE06's, 1.99, but HSE06 can overstate the gaps of such compounds, so either may be the nearer.", "The magnetic cell is twice as large as the crystal's primitive cell. That folds the bands, so the next band can be the same one, brought from another wavevector.", "The remaining notes are on the crystal's structure and ground state.", "Without a U, the gap in r²SCAN of a compound with moments on an open d shell can be several times too narrow."]}, "run_times": {"this_property": ["r²SCAN single point with band energies, 6 runs (16 atoms, 128 k-points, spin-polarised): from 34 s (bands at 46 k-points) to 2.7 min (bands at 320 k-points) on 16 vCPUs (AMD EPYC), summing to 12 min.", "BoltzTraP2, band interpolation and Boltzmann transport (16 atoms, 10 bands, 789 irreducible k-points): 36 s on 4 vCPUs (AMD EPYC).", "Together these used 3.2 vCPU-hours."]}}